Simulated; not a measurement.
{"formula": "CoFeP2O7", "space_group": "P1", "property": "surface energy and band edges", "of": {"face": "(0 1 0)", "terminations": ["2 O, with Co at 0.30 Å beneath it as cut", "2 O, with Fe at 0.35 Å beneath it as cut"]}, "method": {"name": "r²SCAN+U (U = 2.3 eV on Co and 2.5 eV on Fe) on a slab", "program": "dft"}, "notes": ["The cut breaks 8.3 Co–O (2.05 to 2.15 Å) and 8.3 Fe–O (2.10 to 2.21 Å) bonds per nm², for the two new faces together.", "The slab's two sides differ, so its energy and stress are their means, and any pair of numbers is in the order of the terminations.", "With a U, the d or f electrons at a face may have several states, and no other was sought.", "The slab is bare and stoichiometric. A learned potential (PET-OMat) chose its cut.", "The remaining notes are on the crystal's structure and ground state.", "In our tests on oxides, the gap in r²SCAN with a U missed measured ones by 0.5 eV on average, and was about as often too wide as too narrow.", "r²SCAN+U can choose the wrong magnetic order, or give one to a crystal that really has none."], "caution": "Some of these results are doubtful; see the notes after them.", "structure": {"cell": {"a": 4.496, "b": 5.243, "c": 5.432, "alpha": 103.83, "beta": 97.75, "gamma": 98.6}, "sites": [["Co", "1a", 0, 0, 0], ["Fe", "1a", 0.0317, 0.369, 0.6108], ["P", "1a", 0.4172, 0.8991, 0.5319], ["P", "1a", 0.6012, 0.4642, 0.1043], ["O", "1a", 0.2368, 0.0551, 0.3836], ["O", "1a", 0.224, 0.7646, 0.6942], ["O", "1a", 0.2988, 0.3052, 0.9403], ["O", "1a", 0.5021, 0.6556, 0.3393], ["O", "1a", 0.7235, 0.065, 0.6831], ["O", "1a", 0.7804, 0.6278, 0.9597], ["O", "1a", 0.7908, 0.2941, 0.2272]], "relaxed_in": "r²SCAN+U (U = 2.3 eV on Co and 2.5 eV on Fe)", "starting_structure": "a calculated one from the Open Quantum Materials Database", "slab": {"atoms": 66, "thickness_A": 30.0, "surface_cell": {"a": 4.5, "b": 5.43, "gamma": 97.7}}}, "values": {"mean_surface_energy_J_per_m2": null, "ionisation_energy_eV": null, "electron_affinity_eV": null}, "ground_state": {"method": "r²SCAN+U", "program": "dft", "energy_above_hull_meV_per_atom": 5, "magnetic_order": "antiferromagnetic"}, "notes_on_the_results": {"notes": ["Those differ slightly, which adds to the error of any difference between the runs, and can by itself fail a check.", "As cut, the slab has an electric field inside, from a polar cut or from charge that passes between its sides, and it wasn't relaxed. Another termination of this face needn't have one. Such a field tilts a slab's levels, and makes its energy depend on its thickness. So its figures are unreliable, and none is given as a value."], "on_the_method": {"known_error": "None applies, since it gives no value."}}, "run_times": {"this_property": ["The learned potential PET-OMat, first guess at the structure, which DFT may not use (22 atoms): 9 s on 4 vCPUs (Intel Xeon).", "The learned potential PET-OMat, screening and relaxations of candidate slabs, 4 runs: from 2.2 min (at most 96 atoms, 1 face) to 8.2 min (at most 96 atoms, 12 faces) on 16 vCPUs, summing to 19 min.", "r²SCAN+U single point, 7 runs (spin-polarised): from 11 s (22 atoms, 50 k-points) to 28 min (110 atoms, 65 k-points, cell with vacuum) on 16 vCPUs (AMD EPYC), summing to 40 min.", "r²SCAN+U single point, with its SCF unconverged (66 atoms, 20 k-points, spin-polarised, cell with vacuum): 20 min on 16 vCPUs (AMD EPYC).", "r²SCAN+U single point (66 atoms, 20 k-points, spin-polarised, cell with vacuum): 12 min on 32 vCPUs (AMD EPYC).", "r²SCAN+U single point with band energies (22 atoms, 32 k-points, bands at 1 k-point, spin-polarised): 10 s on 16 vCPUs (AMD EPYC).", "HSE06 single point with band energies (22 atoms, 32 k-points, bands at 4 k-points, spin-polarised): 64 s on 16 vCPUs (AMD EPYC).", "Together these used 28 vCPU-hours.", "These runs were for 3 cuts of its faces together."]}}